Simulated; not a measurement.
{"formula": "Co2As2O7", "space_group": "P-1", "property": "magnetic ground state among collinear orders", "method": {"name": "r²SCAN+U (U = 2.3 eV on Co)", "program": "dft", "known_error": "On oxides and halides with a U in our tests, it told rightly whether a magnet has a net moment or is an antiferromagnet in 158 of 184, missed measured ordered moments by 0.3 μB on average, and gave an order to 10 of 11 that really have none. Its competing phases and elements may have used any of our builds. Put on one zero, their energies agreed within 0.13 meV per atom in nine of ten, but about one magnetic run in fifty ended in another state."}, "notes": ["The moments are spins alone, and a site's is that within a sphere whose radius is about 0.4 of its atom's shortest bond.", "A label such as Co1 counts that element's sites, in the structure's order.", "In our tests on oxides, the gap in r²SCAN with a U missed measured ones by 0.5 eV on average, and was about as often too wide as too narrow."], "caution": "Some of these results are doubtful; see the notes after them.", "values": {"magnetic_order": "antiferromagnetic", "kind_of_order_is_decided_in_this_method": false, "net_moment_μB_per_formula_unit": 0.0, "site_moments_μB": {"Co1": [2.61, -2.61], "Co2": [2.63, -2.63], "Co3": [2.61, -2.61], "Co4": [2.6, -2.6], "Co5": [2.59, -2.59]}, "list_of_orders": [{"order": "the ground state's order (spins opposed in all of the Co3–Co3 pairs at 3.18 Å, all of the Co2–Co4 pairs at 3.21 Å, all of the Co1–Co4 pairs at 3.31 Å, all of the Co2–Co2 pairs at 3.41 Å and all of the Co1–Co5 pairs at 3.88 Å)", "energy_meV_per_magnetic_atom": -7.6}, {"order": "spins opposed in all of the Co3–Co3 pairs at 3.18 Å, all of the Co2–Co4 pairs at 3.21 Å, none of the Co1–Co4 pairs at 3.31 Å, all of the Co2–Co2 pairs at 3.41 Å and all of the Co1–Co5 pairs at 3.88 Å", "energy_meV_per_magnetic_atom": -7.0}, {"order": "spins opposed in none of the Co3–Co3 pairs at 3.18 Å, all of the Co2–Co4 pairs at 3.21 Å, all of the Co1–Co4 pairs at 3.31 Å, all of the Co2–Co2 pairs at 3.41 Å and all of the Co1–Co5 pairs at 3.88 Å", "energy_meV_per_magnetic_atom": -6.7}, {"order": "parallel spins", "energy_meV_per_magnetic_atom": 0}]}, "structure": {"cell": {"a": 5.338, "b": 7.686, "c": 16.084, "alpha": 82.45, "beta": 88.45, "gamma": 85.25}, "sites": [["Co", "2i", 0.0933, 0.7395, 0.2391], ["Co", "2i", 0.1184, 0.818, 0.563], ["Co", "2i", 0.2734, 0.392, 0.039], ["Co", "2i", 0.3463, 0.4011, 0.3668], ["Co", "2i", 0.4952, 0.0322, 0.1621], ["As", "2i", 0.0135, 0.7341, 0.775], ["As", "2i", 0.1965, 0.3776, 0.5761], ["As", "2i", 0.2084, 0.8214, 0.0268], ["As", "2i", 0.3781, 0.3887, 0.8285], ["As", "2i", 0.3782, 0.965, 0.3687], ["O", "1a", 0, 0, 0], ["O", "2i", 0.0593, 0.6267, 0.3611], ["O", "2i", 0.0522, 0.643, 0.0239], ["O", "2i", 0.0841, 0.2565, 0.3248], ["O", "2i", 0.0955, 0.5054, 0.7933], ["O", "2i", 0.153, 0.3288, 0.4797], ["O", "2i", 0.1434, 0.9413, 0.4398], ["O", "2i", 0.2145, 0.2459, 0.1519], ["O", "2i", 0.2658, 0.8384, 0.781], ["O", "2i", 0.248, 0.1947, 0.8256], ["O", "2i", 0.2816, 0.8387, 0.1266], ["O", "2i", 0.2756, 0.9536, 0.2711], ["O", "2i", 0.3374, 0.5668, 0.5738], ["O", "2i", 0.4037, 0.5567, 0.2457], ["O", "2i", 0.4114, 0.223, 0.6271], ["O", "2i", 0.4374, 0.4595, 0.9202], ["O", "2i", 0.4537, 0.8697, 0.6132], ["O", "2i", 0.4539, 0.8364, 0.9604]], "relaxed_in": "r²SCAN+U (U = 2.3 eV on Co)", "starting_structure": "a measured one from the Crystallography Open Database"}, "ground_state": {"method": "r²SCAN+U", "program": "dft", "energy_above_hull_meV_per_atom": 14}, "notes_on_the_results": {"notes": ["By their coarse meshes of k-points, the list's energies can be several meV off.", "The magnetic order is undecided, since the lowest states are too close to rank with confidence. One of them has a net moment of 1.2 μB per formula unit, and the values are for another. Spins are opposed in all of the Co3–Co3 pairs at 3.18 Å and in all of the Co2–Co4 pairs at 3.21 Å. The spins form alternating (011) layers, 1.4 to 1.5 Å apart.", "This is the lowest state found from 60 collinear starts. The list's distances and energies, per Co, are from rougher runs with fewer k-points, on the structure relaxed from parallel spins. With the full k-points, and relaxed only where that promised a gain, this state lies 7.6 meV per Co below parallel spins. Relaxing this order promised next to no gain, so its structure is the one to which the parallel start relaxed. The list leaves out further states, from −6.6 up.", "The electrons with a U may settle in several states, and the search for others didn't end, so a lower one may have been missed."]}}